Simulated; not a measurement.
{"material": "amorphous Al₇₈Si₁₇Sr₅ oxide", "nominal_atomic_percent": {"Al": 30.47, "O": 60.94, "Si": 6.64, "Sr": 1.95}, "how_its_cells_were_made": "The learned potential PET-MAD-S 1.6 cooled 6 melts of about 98 atoms (starting temperature 3100 to 3600 K) at 67 to 80 K/ps, with its pressure corrected to DFT's, to 45% of their starting temperature, and then to 300 K in a few ps. VASP, in r²SCAN+rVV10 without spin, then relaxed each glass's atoms and volume at 0 K. Springs kept the hot anions from pairing. So fast a quench leaves more disorder than a real glass has, and the composition may really crystallise or unmix.", "cell": "Number 5 of 6. One cell's values scatter about the glass's.", "atoms_in_the_cell": {"Al": 30, "O": 61, "Si": 7, "Sr": 2}, "structure": {"method": "A learned potential's quench, last relaxed in r²SCAN+rVV10 by our DFT code.", "cubic_cell_side_angstrom": 10.591, "positions_angstrom": {"Al": [[3.08, 5.59, 8.35], [6.8, 5.83, 1.12], [7.54, 6.17, 8.97], [1.35, 4.06, 9.82], [8.09, 0.6, 3.04], [2.11, 7.63, 6.5], [5.7, 4.64, 6.36], [4.01, 2.82, 7.55], [6.82, 0.28, 0.63], [4.41, 1.61, 4.94], [0.37, 6.28, 5.05], [1.78, 1.18, 9.72], [6.73, 3.57, 9.12], [5.64, 9.46, 3.42], [8.3, 3.27, 2.58], [3.87, 4.21, 4.13], [0.34, 1.64, 1.46], [3.63, 5.17, 1.11], [7.43, 8.72, 9.85], [6.23, 6.49, 4.29], [8.72, 5.05, 5.04], [2.08, 9.78, 4.45], [9.4, 7.97, 7.57], [2.35, 6.7, 3.27], [10.35, 5.03, 7.72], [4.26, 2.32, 10.32], [9.96, 10.29, 9.85], [8.75, 7.51, 2.95], [4.29, 9.9, 9.73], [9.39, 2.22, 5.41]], "O": [[4.67, 2.73, 3.44], [7.92, 2.32, 9.41], [10.19, 1.07, 8.8], [6.87, 10.18, 2.26], [7.42, 7.18, 0.01], [7.12, 4.86, 10.23], [3.52, 1.27, 6.67], [0.49, 1.99, 5.43], [2.72, 0.83, 4.29], [6.71, 4.86, 7.86], [8.33, 10.14, 10.54], [0.64, 0.15, 0.41], [1.36, 5.19, 8.32], [4.89, 5.42, 4.85], [9.22, 1.62, 2.02], [8.83, 9.2, 3.5], [2.65, 9.33, 6.13], [0.76, 5.8, 3.18], [4.09, 4.62, 7.35], [6.04, 8.18, 4.59], [2.72, 2.67, 8.94], [10.03, 8.77, 9.02], [8.75, 3.46, 4.32], [9.19, 6.23, 8.23], [3.05, 5.08, 10.05], [7.18, 6.65, 2.74], [9.29, 4.54, 1.95], [6.67, 4.18, 2.08], [5.25, 2.65, 8.89], [8.73, 2.45, 6.97], [5.33, 0.14, 4.6], [9.82, 7.13, 1.62], [1.96, 10.49, 8.46], [8.85, 9.11, 6.26], [4.71, 8.77, 2.15], [0.41, 9.9, 4.78], [3.28, 5.17, 2.85], [0.32, 7.43, 6.58], [1.11, 2.56, 0.17], [7.14, 5.51, 5.48], [2.14, 6.48, 5.14], [7.46, 8.0, 8.22], [2.96, 7.25, 7.93], [8.69, 0.67, 4.75], [3.49, 0.73, 10.42], [2.7, 6.95, 1.45], [3.67, 8.42, 10.32], [10.22, 4.89, 5.98], [2.67, 3.27, 4.94], [2.38, 8.43, 3.5], [4.45, 9.89, 7.99], [1.14, 2.25, 2.86], [5.24, 2.89, 6.05], [10.17, 3.65, 8.8], [9.3, 6.63, 4.4], [5.03, 6.35, 1.0], [7.01, 2.04, 2.95], [5.99, 9.79, 10.12], [4.38, 3.52, 1.06], [5.82, 1.72, 0.8], [0.7, 5.28, 0.45]], "Si": [[10.45, 5.62, 1.78], [1.66, 2.13, 4.36], [4.1, 7.74, 1.13], [3.07, 10.42, 7.31], [5.69, 2.81, 2.12], [9.45, 9.75, 4.92], [9.25, 2.33, 8.5]], "Sr": [[6.4, 9.57, 6.55], [1.29, 7.54, 10.06]]}}, "density": {"method": "The volume that VASP's r²SCAN+rVV10 gave after the learned potential's quench.", "known_error": "It was 4% from the measured density (root mean square) in 45 oxide glasses and dense films.", "g_per_cm3": 3.02}, "thermal_conductivity": {"method": "Calculated by the harmonic theory of Allen and Feldman, in r²SCAN+rVV10 without spin, by our plane-wave PAW DFT code. That relaxed the cell's atoms again at its volume, to 0.003 eV/Å, and found its force constants by perturbation theory, at 500 eV and Γ. They were interpolated to 4×4×4 wavevectors, with the long-ranged forces of the Born charges. A mode's diffusivity sums its couplings to the others by the heat flux, and we gave that sum's delta function a Gaussian's standard deviation of 1.5 meV, which is four spacings of the lower half of the modes. The modes have Bose–Einstein statistics, and the structure is frozen at every temperature. Anharmonicity, the long free paths of sound waves, any electrons' heat and a film's interfaces are left out.", "known_error": "It usually reads low, and it failed its check on films. For about 55 bulk oxide glasses at room temperature, it gave a median 0.8 of the measured value, and 0.65 to 1.1 for eight in ten. About a quarter of those were measured as diffusivities, which we multiplied by our own heat capacities. For 19 oxide and nitride films the median was 0.8 too, but that range was 0.5 to 1.6, and it predicted the changes between one laboratory's films no better than assuming none. In–Zn and In–Ga–Zn oxides read 0.45 to 0.75, and no oxide of Hf or Zr could be checked. Other temperatures are nearly unchecked, and the cold values can be much lower still, as Si₃N₄'s was at 100 K.", "at_300_k_w_per_m_k": 1.23, "along_x_y_and_z_at_300_k_w_per_m_k": [1.2, 1.25, 1.24], "by_temperature_w_per_m_k": {"100 K": 0.497, "150 K": 0.763, "200 K": 0.967, "250 K": 1.12, "300 K": 1.23, "400 K": 1.37, "500 K": 1.46, "600 K": 1.51}}, "dielectric_response": {"method": "Perturbation theory in r²SCAN+rVV10 by our DFT code, on a shifted 2×2×2 mesh, with the ions' part from the harmonic modes at Γ. One soft mode can dominate that part in a cell.", "known_error": "These weren't themselves checked against measurements. In 356 oxide cells both constants were a median 2% above those of a method in VASP, whose static constant erred by about 25% against measured oxides. That one was 1.6 to 1.8 times too high for five of nine films with much La or Zr, and only 0.4 to 0.6 of the four highest measured constants, those of Nb₂O₅, SrTa₂O₆, LaLuO₃ and a bismuth borate.", "electronic_dielectric_constant": 2.66, "static_dielectric_constant": 7.65, "mean_born_charges_e": {"Al": 2.72, "O": -1.78, "Si": 3.13, "Sr": 2.48}}, "run_times": ["r²SCAN+rVV10 relaxation, perturbation theory with a field and Allen–Feldman sums in our DFT code (100 atoms): 354 s on 16 vCPUs (AMD EPYC)."]}